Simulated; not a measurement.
{"formula": "Co2Rh3", "space_group": "C2/m", "property": "Bader charges", "method": {"name": "r²SCAN, with Bader's analysis of the density", "program": "our DFT code", "known_error": "In our tests on over 100 crystals, our DFT code's and VASP's mean charges of an element differed by 0.01 e in the median, and by about 0.3 e at most, in perchlorates, where our DFT code's match a calculation with all the electrons."}, "notes": ["Sites are numbered by element in the order of the structure's list, and are given only where an element's atoms differ by 0.05 e or more.", "A Bader charge is not an oxidation state: in a salt it's usually smaller, and in an alloy it also counts how the atoms share the space.", "Our own script averages the atoms' charges, and gives any maximum of the density on a bond between two like atoms of a non-metal or metalloid to those atoms.", "Electrons between the atoms, as in an electride, count as an atom's unless the density has a maximum there.", "The remaining notes are on the crystal's structure and ground state.", "r²SCAN puts the magnetic metals Cr, Fe and Co too low in energy beside many of their compounds, so one that has been made can seem unstable, most of all where that element is among its competing phases.", "r²SCAN can give a metal moments that are too large, or that the real one lacks, and can choose the wrong order."], "caution": "The crystal's structure or ground state is in some doubt; see the notes after the results.", "structure": {"cell": {"a": 8.758, "b": 2.661, "c": 6.454, "beta": 121.26}, "sites": [["Co", "4i", 0.3917, 0, 0.5976], ["Rh", "2a", 0, 0, 0], ["Rh", "4i", 0.1897, 0, 0.7815]], "relaxed_in": "r²SCAN", "starting_structure": "a calculated one from the Alexandria database"}, "values": {"mean_charges_e": {"Co": 0.33, "Rh": -0.22}, "charges_of_unlike_sites_e": {"Rh1": -0.18, "Rh2": -0.24}, "mean_basin_volumes_Å3": {"Co": 10.4, "Rh": 14.5}}, "ground_state": {"method": "r²SCAN", "program": "our DFT code", "energy_above_hull_meV_per_atom": 57, "magnetic_order": "ferromagnetic"}, "notes_on_the_results": {"notes": ["The remaining notes are on the crystal's structure and ground state.", "The ground state leaves out spin–orbit coupling, which is strong on Rh, and can change or remove the moments, and with them the order and any gap."]}, "run_times": {"this_property": ["Our DFT code, r²SCAN single point with Bader charges (5 atoms, 1,800 k-points, spin-polarised): 83 s on 16 vCPUs (Intel Xeon)."]}}